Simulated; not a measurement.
{"formula": "CuHfNS", "space_group": "R-3m", "property": "effective masses", "method": {"name": "r²SCAN without spin–orbit coupling or phonons, as the bare bands' conductivity masses, averaged over each edge's carriers at 300 K", "program": "The DFT code and BoltzTraP2 26.3.1", "known_error": "In our tests against HSE06 with spin–orbit coupling, r²SCAN's mean masses were 8% off for the electrons of 12 semiconductors and 13% off for the holes of nine, which were mostly too light."}, "notes": ["A carrier's mass is the harmonic mean over directions.", "The distance to the next band is the least at one k-point, among the states within 0.1 eV of the edge.", "Spin–orbit coupling splits a degenerate valence top, and can make the holes' density-of-states mass lighter.", "Coordinates of k are in the reciprocal axes of the conventional cell.", "The remaining notes are on the crystal's structure and ground state.", "r²SCAN puts Cu's and Ag's filled d levels too high, so such a compound's gap is typically 0.6 to 1.1 eV too narrow, and can close."], "structure": {"cell": {"a": 3.634, "c": 29.394}, "sites": [["Cu", "6c", 0, 0, 0.1908], ["Hf", "6c", 0, 0, 0.377], ["N", "6c", 0, 0, 0.3042], ["S", "6c", 0, 0, 0.1084]], "relaxed_in": "r²SCAN", "starting_structure": "a calculated one from the Alexandria database"}, "values": {"electron_mass_mₑ": 0.88, "electron_masses_by_direction_mₑ": {"in the ab plane": 0.63, "along c": 4.6}, "electron_density_of_states_mass_mₑ": 2.9, "effective_density_of_conduction_states_at_300_K_per_cm3": 1.2e+20, "conduction_bottom_at": "near k = (0.32, 0.32, 0)", "distance_to_the_next_conduction_band_eV": 1.08, "hole_mass_mₑ": 1.5, "hole_masses_by_direction_mₑ": {"in the ab plane": 1.2, "along c": 3.7}, "hole_density_of_states_mass_mₑ": 3.0, "effective_density_of_valence_states_at_300_K_per_cm3": 1.3e+20, "valence_top_at": "zone-boundary point k = (0, 0, 1.5)", "distance_to_the_next_valence_band_eV": 0.0}, "ground_state": {"method": "r²SCAN", "program": "dft", "energy_above_hull_meV_per_atom": 58, "magnetic_order": "none"}, "notes_on_the_results": {"notes": ["Two bands meet at the valence top, to within 5 meV."]}, "run_times": {"this_property": ["r²SCAN single point with band energies, 4 runs (8 atoms, 100 k-points): from 9 s (bands at 1 k-point) to 45 s (bands at 251 k-points) on 4 vCPUs (Intel Xeon), summing to 1.7 min.", "r²SCAN single point with band energies, 2 runs (8 atoms, 100 k-points, bands at 320 k-points): 19 to 20 s each on 16 vCPUs (Intel Xeon).", "BoltzTraP2, band interpolation and Boltzmann transport (8 atoms, 6 bands, 479 irreducible k-points): 7 s on 4 vCPUs (AMD EPYC).", "Together these used 18 vCPU-minutes."]}}